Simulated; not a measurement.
{"material": "amorphous SiO₂/largely crystalline HfO₂ with an oxide layer of 50% Ba and 50% Th", "family": "dipole layers between amorphous silica and largely crystalline hafnia", "design": {"dopant": "Ba", "codopant": "Th", "share": 50}, "added_cations_1e14_per_cm2": {"Ba": 3.63, "Th": 3.63}, "method": "Learned potentials made this structure. NEP89 quenched the two films, and PET-MAD relaxed them, and then, with every mass set to 25 u, melted the middle of the stack at 5000 K, held it at 3200 K for 4.5 ps, cooled it to 1400 K in 9 ps and then to 100 K, and relaxed it. r²SCAN at 500 eV (PAW, Γ point, dipole correction) then relaxed it for up to 12 steps, towards 0.12 eV/Å. Atoms tagged 0 stayed where the potentials put them, and those tagged 2 moved as one body. The undoped stacks' and crystalline oxides' values were calculated beforehand in the DFT code, with the same PAW files. A threshold shift is the vacuum step of a blank, which is the same stack with a layer of HfO₂, less this stack's.", "check_against_measurements": "This method missed its check: for six elements, differences between mean shifts were 0.32 V off, where 0.25 was allowed and predicting no change gives 0.44. That supports a large change's direction, and not its size. The other quantities are unchecked. No measured shift was compared for Ba. No measured shift was compared for Th.", "limits": "There is no silicon channel, gate metal or fixed charge, and the layer was put at the interface by hand. The potentials have no explicit long-range electrostatics. PET-MAD's energies favour large dipoles more than r²SCAN's do, so it probably exaggerates differences between layers. The slab's free faces can set its gap. The melt's height is fixed by an assumed volume for each oxide, which the added thickness mostly repeats.", "note": "This is one small glass. Its step scatters from glass to glass by 0.6 to 1.2 V, depending on the layer, so only the mean of many is a prediction. A state's shares are as the DFT code divides it among the atoms, and another division would give other shares.", "zero_of_the_shifts": "The blank only adds HfO₂ to HfO₂, which should shift nothing, yet its vacuum step lies 0.26 ± 0.05 V from that of the stack with no layer, for an unknown cause. So the zero of these shifts is unsure by about that much, and those from the blank were mostly more negative than the measured ones.", "threshold_shift_of_all_cells_V": {"mean": -1.018, "standard_error": 0.074, "cells": 128, "mean_from_the_stack_with_no_layer": -0.753}, "r2SCAN": {"vacuum_step_hafnia_less_silica_eV": -0.84, "slab_gap_eV": 3.552, "highest_filled_state_shares": {"O": 0.94, "Si": 0.0, "Hf": 0.05, "Ba": 0.0, "Th": 0.01}, "lowest_empty_state_shares": {"O": 0.4, "Si": 0.0, "Hf": 0.58, "Ba": 0.0, "Th": 0.02}, "threshold_shift_V": -0.578, "largest_force_left_eV_per_angstrom": 0.296, "dopants": {"Ba": {"effective_coordination_number": 5.99, "oxygen_bond_angstrom": 2.724, "share_of_its_oxygens_on_Si": 0.62, "share_of_its_oxygens_on_Hf": 0.38}, "Th": {"effective_coordination_number": 6.22, "oxygen_bond_angstrom": 2.377, "share_of_its_oxygens_on_Si": 0.43, "share_of_its_oxygens_on_Hf": 0.57}}, "Si_O_Si_bridges": 42, "oxygens_on_one_Si": 13, "O_O_bonds": 0}, "structure_from_the_learned_potentials": {"cell_angstrom": [10.5, 10.5, 30.0], "elements": "O O O O O O Si O O O O O Si Si O O Si O O Si O O Si Si O O O Si O Si Si O O O O O Si O O O Si O O Si Si Si O Si Si Si Si Si O O Si Si O O O O O Si O O Si O O O O O O O Hf O Hf Hf O Hf Hf Hf O Hf O O O O O O O Hf Hf O Hf Hf O O O O Hf O O O Hf O O O O Hf O O O O O Hf O O O Hf Hf Hf O Hf O O O Hf Hf O O O O O O O O O O Hf Hf O O O Hf O O O O Ba O O Th Th Th O O O Ba Ba O O Ba O Th O", "tags": "11011101000011110100001111110101011001101010001011111001111110011000000121112121222212212121211121221121211211122111211112222122112212222121112211111111111111111111", "positions_angstrom": [[6.642, 3.359, 14.12], [2.674, 10.146, 13.459], [5.738, 10.232, 6.38], [5.522, 8.732, 13.528], [3.334, 3.796, 11.563], [2.874, 10.389, 10.783], [6.43, 6.566, 7.609], [1.68, 5.973, 11.798], [1.25, 0.537, 7.494], [0.655, 1.933, 5.373], [3.642, 8.702, 6.819], [6.142, 5.999, 9.13], [8.104, 2.882, 14.484], [5.223, 6.972, 10.099], [10.027, 1.409, 9.206], [7.693, 9.804, 12.455], [0.728, 7.141, 8.01], [4.911, 3.642, 9.312], [9.621, 7.134, 5.463], [8.644, 1.46, 8.348], [10.139, 5.967, 7.767], [3.02, 0.403, 5.701], [4.706, 4.257, 10.837], [0.308, 2.154, 13.227], [7.492, 7.2, 12.772], [8.8, 3.968, 15.568], [9.783, 6.886, 11.531], [2.3, 4.646, 12.553], [0.461, 9.756, 5.268], [6.664, 8.591, 12.366], [0.999, 1.764, 8.53], [4.77, 5.847, 11.195], [2.16, 6.698, 7.357], [0.987, 7.321, 9.58], [6.043, 3.43, 11.37], [4.944, 6.432, 6.894], [1.363, 0.512, 5.877], [7.46, 2.312, 9.225], [0.472, 1.488, 14.671], [7.773, 0.113, 8.122], [3.556, 0.884, 9.708], [8.379, 9.39, 5.951], [0.335, 5.64, 16.162], [7.14, 9.61, 7.008], [4.124, 10.233, 6.758], [3.674, 7.267, 7.529], [5.041, 10.492, 15.555], [10.28, 2.947, 6.358], [0.828, 7.217, 11.164], [9.108, 7.032, 12.998], [1.888, 10.168, 12.089], [6.035, 2.552, 9.947], [1.19, 3.474, 12.873], [0.056, 8.493, 7.414], [9.87, 8.713, 5.961], [5.709, 9.06, 15.194], [0.657, 0.85, 12.185], [1.287, 8.636, 11.82], [5.018, 1.31, 10.33], [9.297, 5.739, 13.939], [8.328, 6.563, 16.355], [9.252, 5.818, 6.411], [8.962, 2.128, 6.896], [5.902, 8.192, 10.93], [9.314, 5.554, 15.582], [9.746, 4.379, 5.767], [3.961, 7.389, 9.124], [6.796, 8.162, 7.672], [7.65, 5.815, 6.816], [4.055, 0.388, 8.251], [0.745, 3.134, 7.673], [2.308, 1.938, 9.457], [5.141, 6.629, 23.202], [8.44, 1.26, 21.145], [4.554, 4.029, 17.905], [6.822, 5.712, 20.297], [5.14, 2.745, 24.675], [6.882, 9.521, 20.795], [3.39, 4.041, 24.305], [1.9, 2.372, 19.41], [1.641, 2.746, 24.678], [6.892, 9.292, 24.303], [10.391, 0.262, 22.917], [6.89, 2.791, 22.721], [5.952, 9.082, 17.516], [5.143, 7.997, 24.673], [5.14, 10.438, 24.727], [1.669, 3.657, 17.857], [3.388, 2.79, 22.72], [1.586, 5.626, 17.771], [3.391, 9.292, 24.303], [8.98, 9.162, 20.81], [6.888, 4.041, 24.305], [10.146, 4.256, 20.765], [6.915, 0.223, 19.22], [1.597, 6.762, 21.189], [3.391, 0.263, 22.913], [6.203, 2.637, 18.438], [8.638, 6.628, 23.203], [10.394, 8.042, 22.717], [4.819, 7.782, 15.731], [1.776, 0.925, 21.039], [10.391, 9.289, 24.304], [1.719, 3.902, 20.901], [3.392, 5.514, 22.916], [10.162, 7.86, 18.475], [5.33, 1.199, 21.137], [1.64, 6.627, 23.201], [0.178, 5.516, 19.327], [2.17, 7.72, 17.402], [3.784, 2.967, 19.467], [8.641, 7.996, 24.674], [8.64, 10.438, 24.732], [6.772, 2.37, 20.359], [9.713, 10.459, 18.573], [3.436, 9.612, 18.897], [10.391, 2.789, 22.723], [10.389, 7.495, 20.463], [10.125, 0.338, 20.444], [3.659, 4.656, 20.914], [1.691, 0.843, 18.094], [5.142, 1.378, 23.202], [3.392, 8.041, 22.718], [1.64, 5.187, 24.728], [5.14, 5.187, 24.73], [1.042, 9.405, 17.937], [1.64, 1.378, 23.205], [8.642, 2.747, 24.678], [8.798, 6.31, 21.114], [5.607, 4.041, 20.764], [8.637, 5.187, 24.731], [6.889, 5.514, 22.915], [1.116, 9.204, 20.133], [6.894, 8.042, 22.717], [1.64, 7.996, 24.672], [6.893, 0.266, 22.915], [1.641, 10.437, 24.73], [3.097, 9.624, 20.89], [10.39, 4.041, 24.307], [4.362, 2.529, 16.61], [4.958, 9.064, 20.855], [8.148, 4.012, 20.278], [8.642, 1.379, 23.206], [10.388, 5.514, 22.917], [7.365, 9.123, 15.365], [10.353, 2.452, 19.788], [3.269, 5.585, 19.207], [10.014, 2.165, 17.077], [3.653, 5.497, 16.797], [7.001, 7.761, 19.577], [8.235, 8.597, 17.588], [9.163, 10.241, 14.265], [5.071, 0.693, 17.808], [10.278, 9.528, 16.271], [3.109, 5.163, 13.813], [8.101, 1.468, 15.31], [4.252, 1.85, 14.06], [5.642, 5.67, 14.328], [5.038, 6.362, 21.128], [9.179, 2.537, 13.199], [2.191, 7.682, 14.627], [5.964, 5.527, 18.423], [4.527, 7.443, 18.123], [9.884, 8.212, 13.762]]}, "structure_after_r2SCAN": {"cell_angstrom": [10.5, 10.5, 30.0], "elements": "O O O O O O Si O O O O O Si Si O O Si O O Si O O Si Si O O O Si O Si Si O O O O O Si O O O Si O O Si Si Si O Si Si Si Si Si O O Si Si O O O O O Si O O Si O O O O O O O Hf O Hf Hf O Hf Hf Hf O Hf O O O O O O O Hf Hf O Hf Hf O O O O Hf O O O Hf O O O O Hf O O O O O Hf O O O Hf Hf Hf O Hf O O O Hf Hf O O O O O O O O O O Hf Hf O O O Hf O O O O Ba O O Th Th Th O O O Ba Ba O O Ba O Th O", "tags": "11011101000011110100001111110101011001101010001011111001111110011000000121112121222212212121211121221121211211122111211112222122112212222121112211111111111111111111", "positions_angstrom": [[6.645, 2.601, 14.013], [2.672, 9.756, 13.302], [5.738, 10.232, 6.38], [5.719, 8.548, 13.518], [3.207, 3.69, 11.277], [2.891, 10.18, 10.673], [6.43, 6.566, 7.609], [1.672, 5.832, 11.805], [1.25, 0.537, 7.494], [0.655, 1.933, 5.373], [3.642, 8.702, 6.819], [6.142, 5.999, 9.13], [8.143, 2.252, 14.371], [5.201, 6.926, 10.099], [10.025, 1.416, 9.196], [8.01, 9.318, 12.367], [0.728, 7.141, 8.01], [4.93, 3.573, 9.21], [9.621, 7.134, 5.463], [8.644, 1.46, 8.348], [10.139, 5.967, 7.767], [3.02, 0.403, 5.701], [4.611, 4.209, 10.708], [0.333, 1.868, 13.05], [7.473, 6.764, 12.708], [8.751, 3.36, 15.48], [9.721, 6.475, 11.42], [2.233, 4.388, 12.412], [0.461, 9.756, 5.268], [6.807, 8.262, 12.366], [0.999, 1.764, 8.53], [4.653, 5.781, 11.118], [2.16, 6.698, 7.357], [0.983, 7.213, 9.576], [5.954, 3.444, 11.331], [4.944, 6.432, 6.894], [1.363, 0.512, 5.877], [7.452, 2.285, 9.24], [0.676, 1.232, 14.471], [7.773, 0.113, 8.122], [3.543, 0.805, 9.715], [8.379, 9.39, 5.951], [0.337, 4.912, 15.982], [7.14, 9.61, 7.008], [4.124, 10.233, 6.758], [3.674, 7.267, 7.529], [5.101, 9.902, 15.556], [10.28, 2.947, 6.358], [0.734, 6.988, 11.137], [9.077, 6.483, 12.924], [1.877, 9.902, 11.947], [6.013, 2.514, 9.938], [1.073, 3.252, 12.611], [0.056, 8.493, 7.414], [9.87, 8.713, 5.961], [5.935, 8.506, 15.259], [0.711, 0.596, 12.001], [1.09, 8.461, 11.743], [4.993, 1.27, 10.351], [9.153, 5.124, 13.797], [8.387, 5.962, 16.26], [9.252, 5.818, 6.411], [8.962, 2.128, 6.896], [5.962, 8.066, 10.938], [9.301, 4.924, 15.44], [9.746, 4.379, 5.767], [3.961, 7.389, 9.124], [6.796, 8.162, 7.672], [7.65, 5.815, 6.816], [4.055, 0.388, 8.251], [0.745, 3.134, 7.673], [2.287, 1.854, 9.486], [5.261, 5.867, 22.972], [8.542, 0.463, 20.91], [4.712, 3.32, 17.712], [6.95, 5.032, 20.104], [5.26, 1.983, 24.445], [7.031, 8.852, 20.603], [3.511, 3.279, 24.075], [2.044, 1.697, 19.209], [1.761, 1.983, 24.448], [7.012, 8.53, 24.073], [10.511, -0.5, 22.687], [7.011, 2.029, 22.491], [6.102, 8.358, 17.12], [5.263, 7.235, 24.443], [5.261, 9.675, 24.497], [1.851, 3.01, 17.652], [3.509, 2.028, 22.49], [1.595, 4.971, 17.568], [3.511, 8.529, 24.073], [9.13, 8.418, 20.489], [7.009, 3.279, 24.075], [10.291, 3.542, 20.584], [7.09, -0.629, 18.914], [1.719, 5.974, 20.956], [3.511, -0.499, 22.684], [6.336, 1.909, 18.28], [8.759, 5.865, 22.973], [10.514, 7.28, 22.487], [4.986, 7.127, 15.418], [1.919, 0.215, 20.821], [10.511, 8.527, 24.074], [1.841, 3.205, 20.714], [3.512, 4.752, 22.686], [10.428, 7.14, 18.208], [5.496, 0.459, 20.875], [1.76, 5.865, 22.971], [0.255, 4.78, 19.093], [2.366, 6.937, 17.127], [3.916, 2.279, 19.309], [8.761, 7.234, 24.444], [8.76, 9.676, 24.502], [6.921, 1.726, 20.189], [9.976, 9.757, 18.315], [3.563, 8.732, 18.704], [10.512, 2.027, 22.493], [10.536, 6.777, 20.218], [10.29, -0.377, 20.201], [3.76, 3.996, 20.656], [2.019, 0.144, 17.937], [5.262, 0.616, 22.973], [3.512, 7.278, 22.488], [1.761, 4.425, 24.498], [5.26, 4.425, 24.5], [1.322, 8.701, 17.716], [1.761, 0.615, 22.975], [8.762, 1.984, 24.448], [8.936, 5.612, 20.894], [5.732, 3.353, 20.59], [8.757, 4.425, 24.501], [7.01, 4.751, 22.686], [1.261, 8.477, 19.987], [7.014, 7.28, 22.488], [1.76, 7.233, 24.442], [7.013, -0.497, 22.685], [1.762, 9.674, 24.501], [3.246, 8.86, 20.703], [10.51, 3.279, 24.077], [4.425, 1.789, 16.512], [5.122, 8.391, 20.736], [8.282, 3.305, 20.135], [8.763, 0.616, 22.976], [10.509, 4.751, 22.687], [7.64, 8.608, 15.26], [10.486, 1.736, 19.59], [3.388, 4.871, 18.908], [10.261, 1.569, 16.839], [4.044, 4.784, 16.511], [7.126, 7.062, 19.337], [8.389, 7.977, 17.498], [9.47, 9.663, 14.123], [5.108, 0.011, 17.74], [10.813, 8.98, 15.983], [3.107, 4.755, 13.677], [8.325, 0.832, 15.158], [4.323, 1.194, 14.003], [5.718, 4.992, 14.112], [5.146, 5.67, 20.9], [9.195, 2.097, 13.058], [2.399, 7.3, 14.385], [6.137, 4.788, 18.267], [4.676, 6.631, 17.75], [9.972, 7.525, 13.75]]}, "run_times": ["melt and quench of 2 cells with the learned potential PET-MAD, 64 runs (164 atoms): 2,105 to 6,146 s each on 4 vCPUs (AMD EPYC, Intel Xeon).", "r²SCAN relaxation, 128 runs (164 atoms): 163 to 2,644 s each on 16 vCPUs (AMD EPYC, Intel Xeon).", "HSE06 single point, 4 runs (164 atoms): 470 to 730 s each on 16 vCPUs (AMD EPYC, Intel Xeon)."]}